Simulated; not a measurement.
{"formula": "K2MnV4O12", "space_group": "P2_1/c", "property": "orbital make-up of the electronic states", "method": {"name": "r²SCAN+U (U = 1.7 eV on Mn and 1 eV on V), with Löwdin's projections of the states", "program": "our DFT code", "known_error": "In our tests on eleven compounds of Cr to Ni, VASP's U, which acts on other orbitals than our DFT code's, gave the d states 1 to 9 points more of the valence edge, in one made the lowest empty state another band's, and moved the d states' centre up by up to 0.4 eV and the anion's p down by up to 0.6 in the five where those were compared, while another choice of orbitals often changes a share by 10 to 60% of itself."}, "notes": ["Our DFT code projects the states on free atoms' orbitals, made orthogonal by Löwdin's method, and our own script averages over energy, so counts and shares are approximate.", "A shell's centre is the mean energy of the middle 80% of its filled states, over all its element's atoms, and its marks are the means around their 10% and 90% points. Its count includes its share of the bonds, so a formally empty shell has one too.", "What a shell has below the lowest energy that is counted, as in the 2s bands of N, O and F, is left out, so its count can be short.", "Energies are from the valence-band top, and states are counted down to −12 eV, or −17 for K 3p. A shell may have gaps between its marks, so its centre is a mean and needn't be a level. Weight in a distant band can pull a mark far out, and the centre too.", "The U lowers the filled states of the shell that it acts on and raises the empty ones, so these figures depend on its size.", "The shares of the highest filled and the lowest empty state are means over any states that are degenerate with them. Those within 0.3 eV can differ, since a flatter band nearby can outweigh that state.", "The rest of the states lies in shells that aren't named, such as most elements' outer s, or in no orbital, as between the atoms. Most metals' empty p shells aren't projected on, so their neighbours' counts and shares take in part of that weight.", "The remaining notes are on the crystal's structure and ground state.", "In our tests on oxides of divalent Mn or Ni, the gap in r²SCAN with a U was mostly too narrow, by up to 1.8 eV.", "r²SCAN+U can choose the wrong magnetic order, or give one to a crystal that really has none."], "caution": "The crystal's structure or ground state is in some doubt; see the notes after the results.", "values": {"filled_shells": {"K 3p": {"electrons_per_atom": 6.0, "centre_eV": -12.45, "lower_mark_eV": -12.5, "upper_mark_eV": -12.4}, "Mn 3d": {"electrons_per_atom": 5.1, "centre_eV": -2.24, "lower_mark_eV": -5.0, "upper_mark_eV": -0.2}, "V 3d": {"electrons_per_atom": 2.9, "centre_eV": -4.56, "lower_mark_eV": -5.7, "upper_mark_eV": -2.9}, "O 2p": {"electrons_per_atom": 4.8, "centre_eV": -3.61, "lower_mark_eV": -5.4, "upper_mark_eV": -1.9}}, "shares_within_0.3_eV_of_the_valence_band_top_percent": {"Mn 3d": 55, "O 2p": 28, "V 3d": 11, "the rest": 6}, "shares_within_0.3_eV_of_the_conduction_band_bottom_percent": {"V 3d": 75, "O 2p": 19, "Mn 3d": 1, "the rest": 5}, "shares_of_the_highest_filled_state_percent": {"Mn 3d": 55, "O 2p": 28, "V 3d": 10, "the rest": 6}, "shares_of_the_lowest_empty_state_percent": {"V 3d": 78, "O 2p": 17, "the rest": 5}, "other_spins_edge_below_the_valence_band_top_eV": 1.62, "other_spins_edge_above_the_conduction_band_bottom_eV": 0.13, "top_and_bottom_have_opposite_spins": false}, "structure": {"cell": {"a": 8.234, "b": 9.211, "c": 9.664, "beta": 123.28}, "sites": [["K", "4e", 0.2659, 0.2033, 0.4033], ["Mn", "2a", 0, 0, 0], ["V", "4e", 0.214, 0.7165, 0.8772], ["V", "4e", 0.4635, 0.5569, 0.2588], ["O", "4e", 0.0618, 0.622, 0.7088], ["O", "4e", 0.0792, 0.6783, 0.4132], ["O", "4e", 0.2964, 0.0757, 0.1361], ["O", "4e", 0.3621, 0.5929, 0.0419], ["O", "4e", 0.3702, 0.6793, 0.3429], ["O", "4e", 0.4077, 0.1095, 0.7705]], "relaxed_in": "r²SCAN+U (U = 1.7 eV on Mn and 1 eV on V)", "starting_structure": "a measured one from the Crystallography Open Database"}, "ground_state": {"method": "r²SCAN+U", "program": "our DFT code", "energy_above_hull_meV_per_atom": 0, "magnetic_order": "ferromagnetic", "kind_of_order_is_decided_in_this_method": false}, "notes_on_the_results": {"notes": ["The highest energy at which K 3p holds most of the states is −12.40 eV, and the next band begins 6.45 eV above that.", "The remaining notes are on the crystal's structure and ground state.", "The magnetic order is undecided, since the lowest states are too close to rank with confidence.", "The gap depends on the order: in r²SCAN+U and on the same k-points, another state, with opposed spins and no net moment, has a gap that is 0.07 eV wider."]}, "run_times": {"this_property": ["Our DFT code, r²SCAN+U single point with density of states (38 atoms, 36 k-points, 294-point k-mesh for the density of states, spin-polarised): 7.1 min on 16 vCPUs (AMD EPYC)."]}}